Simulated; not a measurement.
{"material": "Hf0.5Zr0.5O2 with In on 18.8% of the cation sites and compensating vacancies on 4.69% of the O sites, stress-free", "wanted": "its permittivity, stiffness and piezoelectric constants", "series": ["Hf0.5Zr0.5O2 with 6 X on cation sites and 3 anion vacancies, in a cell of 32 formula units, stress-free: the element X changes", "Hf0.5Zr0.5O2 with 2n In on cation sites and n anion vacancies, in a cell of 32 formula units, stress-free: the number n changes"], "method": "Plane-wave PAW DFT in our DFT code, at 0 K, in a neutral periodic cell of 32 formula units, Hf13Zr13In6O61, with a smooth cutoff centred at 570 eV (510 in HSE06). Structures were searched with the learned potential PET-MAD, and relaxed on the forces of r²SCAN+rVV10. The cations are in one fixed quasi-random arrangement. Vacancies and guest anions are on the lowest sites that a search of each stress-free phase found. The search for the tetragonal phase leans against forms in which Hf and Zr lose their eighth bond, so such a form can lie lower. The cell's edges are relaxed and its angles held, but for the monoclinic one. Values in r²SCAN, PBEsol, LDA and HSE06 are each relaxed again in that functional, on its own lattice. Gaps are between the last filled and the first empty level on four k-points that include Γ, after a search for lower electronic states. Optical permittivities and Born charges are by perturbation theory, on k-points that our DFT code refines. The ions' harmonic response, the stiffness and the Berry phases are by finite differences on the k-point (¼, ¼, ¼), and in HSE06 on those four points.", "definitions": "Permittivities are relative and at fixed strain, stiffnesses are at fixed field, and piezoelectric constants are the proper ones. All are those of one domain, with no part from moving walls, hopping defects or a change of phase. Axes 1, 2 and 3 are x, y and z, which lie along or near each cell's a, b and c. In the polar phase a is the long axis, and c points along the polarisation as counted from the fluorite structure. The tetragonal phase has a cell like the fluorite's, and its fourfold axis is that of its largest shift, which is usually a. d33f is along c, with the plane across it clamped. A mean is a third of the trace. The effective polar frequency is that at which one vibration with all the Born charges' strength would give the ions' part of the permittivity. The shifts are means along axis 3, for a field or a strain along it, and linearity is tested only there. Coordinations are Hoppe's effective ones.", "known_errors": ["Mean errors of r²SCAN+rVV10 against measurements at room temperature, with marks that were set beforehand: monoclinic and polar fluorites' static permittivity, 17% on 4 values (mark 25%); bulk yttria-stabilised zirconia's static permittivity, 21% on 4 values (mark 20%) and 44% on 1 change with doping, which misses; doped tetragonal and cubic films' static permittivity, 41% on 6 values (mark 25%), which misses; yttria-stabilised zirconia's optical permittivity, 9% on 1 value (mark 10%).", "For HfO2 and its alloys alone, the sizes were off by these amounts: static permittivity −31 to +145% (8 values).", "For ZrO2 and its alloys alone, the sizes were off by these amounts: static permittivity −11 to +27% (6 values); optical permittivity +9% (1 value).", "Laboratories differ by up to about half on these permittivities. Stiffnesses, piezoelectric constants, strained films and uncompensated vacancies weren't checked against measurements.", "Against denser k-meshes, in one or two doped cells, the semilocal permittivities, stiffnesses and e33 moved by 0.2% at most, and the shears' e by under 2%, but the one k-point splits tetragonal HfO2's two equal principal values by up to 6%.", "In 16 polar cells VASP, along our DFT code's patterns of shifts, differed on average by 2.9% in the ions' part of ε33, 3.7% in e33 and 0.6% in C33.", "In 3 doped hafnias, the standard deviation between two or three quasi-random arrangements was 0 to 2% in the monoclinic phase's mean static permittivity, 1 to 5% in the polar one's, 18 to 39% in the tetragonal one's and 7 to 43% in e33.", "In 5 doped zirconias, the standard deviation between two or three quasi-random arrangements was 0 to 1% in the monoclinic phase's mean static permittivity, 1 to 10% in the polar one's, 2 to 7% in the tetragonal one's and 3 to 32% in e33."], "doubts": ["Some of these results are doubtful; see the notes after them."], "phases": {"polar orthorhombic (Pca2₁)": {"mean_static_permittivity": {"r²SCAN+rVV10": 25.4, "r²SCAN": 26.1, "PBEsol": 26.8, "LDA": 26.4, "HSE06": 25.7}, "static_permittivity_11_22_33": {"r²SCAN+rVV10": [22.5, 25.4, 28.3], "r²SCAN": [23.1, 26.7, 28.5], "PBEsol": [23.8, 27.6, 29.1], "LDA": [22.9, 26.2, 30.0], "HSE06": [22.5, 26.1, 28.3]}, "mean_optical_permittivity": {"r²SCAN+rVV10": 4.78, "r²SCAN": 4.76, "PBEsol": 5.23, "LDA": 5.22, "HSE06": 4.45}, "e33_C_per_m2": {"r²SCAN+rVV10": -0.44, "r²SCAN": -0.47, "PBEsol": -0.49, "LDA": -0.36, "HSE06": -0.51}, "e31_C_per_m2": {"r²SCAN+rVV10": -0.26, "r²SCAN": -0.56, "PBEsol": -0.29, "LDA": 0.28, "HSE06": -0.67}, "e32_C_per_m2": {"r²SCAN+rVV10": -0.85, "r²SCAN": -0.88, "PBEsol": -0.82, "LDA": -0.73, "HSE06": -0.94}, "e15_C_per_m2": {"r²SCAN+rVV10": 0.01, "r²SCAN": -0.04, "PBEsol": -0.02, "LDA": 0.1, "HSE06": -0.06}, "e24_C_per_m2": {"r²SCAN+rVV10": 0.6, "r²SCAN": 0.49, "PBEsol": 0.66, "LDA": 0.82, "HSE06": 0.36}, "d33_pm_per_V": {"r²SCAN+rVV10": -0.4, "r²SCAN": -0.3, "PBEsol": -0.6, "LDA": -0.5, "HSE06": -0.3}, "d31_pm_per_V": {"r²SCAN+rVV10": 0.2, "r²SCAN": -1.0, "PBEsol": 0.1, "LDA": 2.0, "HSE06": -1.5}, "d32_pm_per_V": {"r²SCAN+rVV10": -2.1, "r²SCAN": -1.8, "PBEsol": -2.0, "LDA": -2.4, "HSE06": -1.9}, "d15_pm_per_V": {"r²SCAN+rVV10": 0.2, "r²SCAN": -1.0, "PBEsol": -0.5, "LDA": 1.6, "HSE06": -1.5}, "d24_pm_per_V": {"r²SCAN+rVV10": 9.1, "r²SCAN": 7.7, "PBEsol": 11.0, "LDA": 12.8, "HSE06": 5.4}, "d33f_pm_per_V": {"r²SCAN+rVV10": -1.15, "r²SCAN": -1.27, "PBEsol": -1.38, "LDA": -0.88, "HSE06": -1.43}, "C11_C22_C33_GPa": {"r²SCAN+rVV10": [351, 391, 370], "r²SCAN": [339, 384, 368], "PBEsol": [333, 368, 351], "LDA": [354, 393, 366], "HSE06": [334, 389, 374]}, "C23_C13_C12_GPa": {"r²SCAN+rVV10": [133, 107, 140], "r²SCAN": [129, 102, 132], "PBEsol": [127, 106, 134], "LDA": [138, 114, 148], "HSE06": [129, 98, 129]}, "C44_C55_C66_GPa": {"r²SCAN+rVV10": [65, 62, 83], "r²SCAN": [63, 55, 79], "PBEsol": [61, 56, 77], "LDA": [65, 63, 83], "HSE06": [60, 51, 79]}, "Hill_bulk_and_shear_moduli_GPa": {"r²SCAN+rVV10": [207, 87], "r²SCAN": [201, 83], "PBEsol": [198, 80], "LDA": [212, 86], "HSE06": [200, 81]}, "gap_eV": {"r²SCAN+rVV10": 3.68, "r²SCAN": 3.67, "PBEsol": 3.07, "LDA": 3.17, "HSE06": 4.72}, "lattice_constants_A": {"r²SCAN+rVV10": [5.205, 5.084, 5.091], "r²SCAN": [5.221, 5.094, 5.106], "PBEsol": [5.204, 5.08, 5.09], "LDA": [5.156, 5.041, 5.046], "HSE06": [5.215, 5.087, 5.1]}, "what_explains_them_in_r²SCAN+rVV10": {"volume_per_cation_site_A3": 33.68, "density_g_per_cm3": 7.968, "by_element": {"In": {"coordination": 6.3, "bond_A": 2.208, "bader_charge_e": 2.0, "mean_born_charge_e": 3.6, "shift_against_O_pm_per_MV_per_cm": 1.07, "shift_against_O_pm_per_percent_of_strain": -0.43}, "Hf": {"coordination": 6.6, "bond_A": 2.128, "bader_charge_e": 2.72, "mean_born_charge_e": 5.18, "shift_against_O_pm_per_MV_per_cm": 0.92, "shift_against_O_pm_per_percent_of_strain": -0.48}, "Zr": {"coordination": 6.4, "bond_A": 2.132, "bader_charge_e": 2.68, "mean_born_charge_e": 5.25, "shift_against_O_pm_per_MV_per_cm": 1.17, "shift_against_O_pm_per_percent_of_strain": -0.39}, "O": {"coordination": 3.4, "bond_A": 2.143, "bader_charge_e": -1.35, "mean_born_charge_e": -2.58}}, "largest_shear_stress_that_the_held_shape_leaves_GPa": 0.6, "anions'_mean_polar_shift_A": 0.186, "vacancies'_and_guest_anions'_sites": [{"what": "anion vacancy", "bonded_sites": ["In", "In", "Zr"], "nearest_dopant_A": 2.0, "nearest_vacancy_A": 5.2}, {"what": "anion vacancy", "bonded_sites": ["Hf", "In", "Zr"], "nearest_dopant_A": 2.2, "nearest_vacancy_A": 5.8}, {"what": "anion vacancy", "bonded_sites": ["Hf", "In", "Zr"], "nearest_dopant_A": 2.0, "nearest_vacancy_A": 5.2}], "effective_polar_frequency_per_cm": 274, "ions'_part_of_the_permittivity_33": {"linear": 23.5, "between fields of ±1 MV/cm": 23.8}, "with_the_ions_clamped": {"e33_C_per_m2": 0.41, "C33_GPa": 420}, "ions'_part_of_e33_C_per_m2": {"linear": -0.85, "between strains of ±0.5%": -0.84}}}, "tetragonal (P4₂/nmc)": {"mean_static_permittivity": {"r²SCAN+rVV10": 26.7, "r²SCAN": 28.2, "PBEsol": 29.7, "LDA": 27.2, "HSE06": 31.1}, "static_permittivity's_principal_values": {"r²SCAN+rVV10": [23.3, 27.2, 29.5], "r²SCAN": [24.0, 28.8, 31.8], "PBEsol": [25.1, 31.4, 32.6], "LDA": [23.7, 27.5, 30.5], "HSE06": [23.2, 27.8, 42.5]}, "mean_optical_permittivity": {"r²SCAN+rVV10": 4.81, "r²SCAN": 4.79, "PBEsol": 5.27, "LDA": 5.26, "HSE06": 4.48}, "Hill_bulk_and_shear_moduli_GPa": {"r²SCAN+rVV10": [219, 90]}, "gap_eV": {"r²SCAN+rVV10": 3.67, "r²SCAN": 3.68, "PBEsol": 3.05, "LDA": 3.1, "HSE06": 4.73}, "lattice_constants_A": {"r²SCAN+rVV10": [5.103, 5.122, 5.103], "r²SCAN": [5.116, 5.136, 5.116], "PBEsol": [5.1, 5.119, 5.1], "LDA": [5.058, 5.073, 5.057], "HSE06": [5.108, 5.13, 5.106]}, "share_of_Hf_and_Zr_with_eight_bonds_of_those_that_vacancies_allow": {"r²SCAN+rVV10": 0.43, "r²SCAN": 0.37, "PBEsol": 0.49, "LDA": 0.49, "HSE06": 0.43}, "note": "In r²SCAN+rVV10 it's nearer to the cubic phase than to the tetragonal one.", "what_explains_them_in_r²SCAN+rVV10": {"volume_per_cation_site_A3": 33.35, "density_g_per_cm3": 8.046, "by_element": {"In": {"coordination": 6.2, "bond_A": 2.198, "bader_charge_e": 2.0, "mean_born_charge_e": 3.57, "shift_against_O_pm_per_MV_per_cm": 1.12}, "Hf": {"coordination": 6.7, "bond_A": 2.134, "bader_charge_e": 2.73, "mean_born_charge_e": 5.2, "shift_against_O_pm_per_MV_per_cm": 0.78}, "Zr": {"coordination": 6.9, "bond_A": 2.156, "bader_charge_e": 2.69, "mean_born_charge_e": 5.31, "shift_against_O_pm_per_MV_per_cm": 1.16}, "O": {"coordination": 3.5, "bond_A": 2.155, "bader_charge_e": -1.35, "mean_born_charge_e": -2.59}}, "largest_shear_stress_that_the_held_shape_leaves_GPa": 1.1, "anions'_mean_tetragonal_shift_along_a_b_c_A": [0.05, 0.09, 0.06], "vacancies'_and_guest_anions'_sites": [{"what": "anion vacancy", "bonded_sites": ["Hf", "In", "In", "In"], "nearest_dopant_A": 2.2, "nearest_vacancy_A": 3.6}, {"what": "anion vacancy", "bonded_sites": ["Hf", "Hf", "Hf", "Zr"], "nearest_dopant_A": 4.2, "nearest_vacancy_A": 5.7}, {"what": "anion vacancy", "bonded_sites": ["Hf", "In", "In", "Zr"], "nearest_dopant_A": 2.2, "nearest_vacancy_A": 3.6}], "effective_polar_frequency_per_cm": 267, "ions'_part_of_the_permittivity_33": {"linear": 24.1, "between fields of ±1 MV/cm": 24.2}}}, "monoclinic (P2₁/c)": {"mean_static_permittivity": {"r²SCAN+rVV10": 17.1, "r²SCAN": 17.4, "PBEsol": 18.1, "LDA": 17.1, "HSE06": 16.9}, "static_permittivity's_principal_values": {"r²SCAN+rVV10": [14.6, 17.7, 18.9], "r²SCAN": [14.9, 18.1, 19.2], "PBEsol": [15.5, 18.7, 20.0], "LDA": [14.8, 17.7, 19.0], "HSE06": [14.6, 17.5, 18.5]}, "mean_optical_permittivity": {"r²SCAN+rVV10": 4.56, "r²SCAN": 4.54, "PBEsol": 4.97, "LDA": 4.96, "HSE06": 4.24}, "Hill_bulk_and_shear_moduli_GPa": {"r²SCAN+rVV10": [189, 85]}, "gap_eV": {"r²SCAN+rVV10": 3.93, "r²SCAN": 3.96, "PBEsol": 3.39, "LDA": 3.43, "HSE06": 5.06}, "lattice_constants_A": {"r²SCAN+rVV10": [5.307, 5.161, 5.182], "r²SCAN": [5.328, 5.179, 5.19], "PBEsol": [5.309, 5.163, 5.179], "LDA": [5.26, 5.118, 5.139], "HSE06": [5.325, 5.179, 5.179]}, "what_explains_them_in_r²SCAN+rVV10": {"angles_deg": [90.0, 90.0, 99.0], "volume_per_cation_site_A3": 35.05, "density_g_per_cm3": 7.657, "by_element": {"In": {"coordination": 5.8, "bond_A": 2.16, "bader_charge_e": 2.0, "mean_born_charge_e": 3.5, "shift_against_O_pm_per_MV_per_cm": 0.52}, "Hf": {"coordination": 6.4, "bond_A": 2.116, "bader_charge_e": 2.71, "mean_born_charge_e": 5.02, "shift_against_O_pm_per_MV_per_cm": 0.5}, "Zr": {"coordination": 6.6, "bond_A": 2.138, "bader_charge_e": 2.68, "mean_born_charge_e": 5.2, "shift_against_O_pm_per_MV_per_cm": 0.55}, "O": {"coordination": 3.4, "bond_A": 2.133, "bader_charge_e": -1.35, "mean_born_charge_e": -2.52}}, "largest_shear_stress_that_the_held_shape_leaves_GPa": 1.2, "vacancies'_and_guest_anions'_sites": [{"what": "anion vacancy", "bonded_sites": ["Hf", "In", "Zr"], "nearest_dopant_A": 2.1, "nearest_vacancy_A": 4.0}, {"what": "anion vacancy", "bonded_sites": ["Hf", "In", "In"], "nearest_dopant_A": 2.1, "nearest_vacancy_A": 4.0}, {"what": "anion vacancy", "bonded_sites": ["Hf", "Hf", "In"], "nearest_dopant_A": 2.1, "nearest_vacancy_A": 5.6}], "effective_polar_frequency_per_cm": 342, "ions'_part_of_the_permittivity_33": {"linear": 12.9, "between fields of ±1 MV/cm": 12.9}}}}, "changes": {"from": "Hf0.5Zr0.5O2, stress-free", "the polar phase's mean static permittivity": {"r²SCAN+rVV10": 2.5, "r²SCAN": 2.5, "PBEsol": 2.6, "LDA": 3.7, "HSE06": 3.0, "methods_agree_on_the_sign": "yes"}, "the polar phase's e33, in C/m²": {"r²SCAN+rVV10": 1.08, "r²SCAN": 0.9, "PBEsol": 0.95, "LDA": 1.25, "HSE06": 0.84, "methods_agree_on_the_sign": "yes"}, "the polar phase's d33 with its plane clamped, in pm/V": {"r²SCAN+rVV10": 2.73, "r²SCAN": 2.21, "PBEsol": 2.44, "LDA": 3.28, "HSE06": 1.89, "methods_agree_on_the_sign": "yes"}, "the tetragonal phase's mean static permittivity": {"r²SCAN+rVV10": -33.5, "r²SCAN": -49.1, "PBEsol": -33.7, "LDA": -19.0, "HSE06": -31.8, "methods_agree_on_the_sign": "yes"}, "the monoclinic phase's mean static permittivity": {"r²SCAN+rVV10": -1.4, "r²SCAN": -1.4, "PBEsol": -1.3, "LDA": -1.4, "HSE06": -1.2, "methods_agree_on_the_sign": "yes"}}, "r²SCAN+rVV10_structure_of_the_polar_phase": {"cell_A": [[10.41, 0.0, 0.0], [0.0, 10.167, 0.0], [0.0, 0.0, 10.183]], "fractional_positions": {"In": "0.9878 0.9926 0.9898; 0.7599 0.4951 0.7386; 0.5026 0.7537 0.7662; 0.5011 0.4880 0.5154; 0.5091 0.2630 0.2502; 0.2653 0.4833 0.7378", "Hf": "0.9866 0.9927 0.5008; 0.0216 0.7593 0.2519; 0.9903 0.4869 0.5010; 0.0147 0.2602 0.7479; 0.7315 0.7587 0.5030; 0.7357 0.2522 0.4964; 0.5113 0.7699 0.2511; 0.4801 0.4862 0.9942; 0.5181 0.2589 0.7509; 0.2694 0.9965 0.2491; 0.2591 0.7574 0.0160; 0.2370 0.7574 0.5110; 0.2322 0.2583 0.9982", "Zr": "0.9983 0.7607 0.7436; 0.9768 0.4868 0.0046; 0.0119 0.2497 0.2479; 0.7582 0.9991 0.7446; 0.7689 0.9905 0.2488; 0.7508 0.7596 0.9939; 0.7637 0.4887 0.2607; 0.7330 0.2626 0.0039; 0.4905 0.0031 0.9889; 0.4859 0.9911 0.5055; 0.2614 0.9924 0.7495; 0.2467 0.4885 0.2442; 0.2406 0.2567 0.4947", "O": "0.8588 0.8623 0.8645; 0.8808 0.8557 0.6187; 0.8663 0.8454 0.3722; 0.8983 0.8518 0.1212; 0.9032 0.6115 0.8460; 0.8386 0.6012 0.5649; 0.9339 0.5907 0.3231; 0.8183 0.5984 0.0909; 0.8718 0.3521 0.8786; 0.8896 0.3552 0.6207; 0.8685 0.3532 0.3768; 0.8753 0.3579 0.1298; 0.9368 0.0861 0.8026; 0.8185 0.0861 0.5631; 0.9381 0.0806 0.3208; 0.8107 0.0907 0.0735; 0.6225 0.8979 0.8746; 0.6330 0.8877 0.6206; 0.6181 0.8935 0.3753; 0.6410 0.8639 0.1296; 0.6085 0.6330 0.6392; 0.6420 0.6437 0.3419; 0.5919 0.6501 0.9393; 0.6133 0.3978 0.8733; 0.6420 0.3723 0.6285; 0.6204 0.3896 0.3803; 0.6259 0.4124 0.1240; 0.6826 0.1605 0.8286; 0.5727 0.1480 0.5796; 0.6873 0.1540 0.3214; 0.5638 0.1661 0.0685; 0.3604 0.8678 0.8814; 0.3799 0.8564 0.6291; 0.3704 0.8415 0.3730; 0.3970 0.8731 0.1223; 0.3367 0.6096 0.8872; 0.3453 0.6043 0.5794; 0.3923 0.6226 0.1547; 0.3761 0.3520 0.8750; 0.3849 0.3413 0.6223; 0.3617 0.3891 0.3725; 0.3664 0.3657 0.1191; 0.4320 0.0900 0.8151; 0.3130 0.0840 0.5701; 0.4286 0.0900 0.3307; 0.3155 0.0952 0.0716; 0.1203 0.8467 0.8786; 0.1265 0.8915 0.6280; 0.1202 0.8908 0.3798; 0.1503 0.8799 0.1341; 0.0918 0.6398 0.6104; 0.1834 0.6501 0.3457; 0.1056 0.6354 0.0838; 0.1130 0.4031 0.8716; 0.1351 0.3852 0.6171; 0.1113 0.3874 0.3700; 0.1245 0.3864 0.1227; 0.1812 0.1590 0.8231; 0.0698 0.1573 0.5669; 0.1848 0.1606 0.3156; 0.0668 0.1606 0.0689"}}, "notes_on_the_results": {"doubts": ["In every method the polar cell lies 31 to 32% of the way from the pure phase to the antipolar phase, so its piezoelectric constants can be far from an undistorted one's.", "Of two searches for the stress-free polar phase, before any neutral vacancy was added, the less distorted cell was kept, which lay 32% of the way to another phase or variant. The other, at 34%, was 7 meV per formula unit lower in r²SCAN+rVV10.", "In every method the tetragonal cell has distorted with the cell's own period, and only 37 to 49% of the Hf and Zr that could have eight bonds keep them. That can halve its permittivity."]}, "run_times": ["one phase's search with PET-MAD, and its r²SCAN+rVV10 relaxations in our DFT code, 6 runs (93 atoms): 1,076 to 6,151 s each on 8 vCPUs (AMD EPYC).", "r²SCAN+rVV10 relaxations and responses to fields and strains, for 3 phases, in our DFT code (93 atoms): 250 s on one H200.", "the phases relaxed again in r²SCAN, in our DFT code, with steps from PET-MAD (93 atoms): 153 s on 8 vCPUs (AMD EPYC).", "r²SCAN relaxations and responses to fields and strains, for 3 phases, in our DFT code (93 atoms): 129 s on one H200.", "the phases relaxed again in PBEsol, in our DFT code, with steps from PET-MAD (93 atoms): 111 s on 8 vCPUs (AMD EPYC).", "PBEsol relaxations and responses to fields and strains, for 3 phases, in our DFT code (93 atoms): 96 s on one H200.", "the phases relaxed again in LDA, in our DFT code, with steps from PET-MAD (93 atoms): 152 s on 8 vCPUs (AMD EPYC).", "LDA relaxations and responses to fields and strains, for 3 phases, in our DFT code (93 atoms): 103 s on one H200.", "HSE06 relaxations and responses to fields and strains, for 3 phases, in our DFT code (93 atoms): 518 s on one H200."]}